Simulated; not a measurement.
{"formula": "TlAcW2O8", "space_group": "C2/c", "property": "spin–orbit splittings at the band edges", "method": {"name": "r²SCAN with spin–orbit coupling", "program": "dft", "known_error": "In our tests on 11 semiconductors with no atom heavier than tellurium, r²SCAN's split-off energies were typically 5% under the measured ones (in Carrier and Wei, arXiv:cond-mat/0403409), while its gaps are usually too narrow, and its spin splittings have had only one test against measurement (Sakano et al., arXiv:1205.3005)."}, "notes": ["The bands, and so the gap, were made self-consistent with spin–orbit coupling, with no atom moved.", "The crystal has an inversion, which with time reversal keeps every level twofold, so no band's spins are split.", "Coordinates of k are in the reciprocal axes of the conventional cell.", "The remaining notes are on the crystal's structure and ground state.", "In a wide-gap oxide of Ti, V, Nb, Ta, Mo or W, the gap in r²SCAN is typically 0 to 15% below the measured edge of absorption, by our tests.", "With spin–orbit coupling a gap in r²SCAN is usually too narrow, so it needn't be nearer the real one than the gap without."], "structure": {"cell": {"a": 11.241, "b": 10.957, "c": 7.771, "beta": 130.76}, "sites": [["Tl", "4e", 0, 0.2177, 0.25], ["Ac", "4e", 0, 0.7787, 0.25], ["W", "8f", 0.1873, 0.5001, 0.7315], ["O", "8f", 0.0252, 0.3966, 0.9813], ["O", "8f", 0.1423, 0.0746, 0.6886], ["O", "8f", 0.1814, 0.4342, 0.4356], ["O", "8f", 0.2408, 0.1526, 0.1468]], "relaxed_in": "r²SCAN", "starting_structure": "a guess, made by putting other elements into another crystal's structure, and relaxing or resizing it with learned potentials"}, "values": {"r²SCAN_gap_without_the_coupling_eV": 4.07, "r²SCAN_gap_with_the_coupling_eV": 3.91, "valence_top_at": "near k = (0.19, 0, −0.29)", "conduction_bottom_at": "near k = (0.82, 0.01, −0.74)", "valence_spin_splitting_meV": 0, "valence_spin_splitting_coefficient_α_eV_Å": 0, "conduction_spin_splitting_meV": 0, "conduction_spin_splitting_coefficient_α_eV_Å": 0}, "ground_state": {"method": "r²SCAN", "program": "dft", "energy_above_hull_meV_per_atom": 0, "magnetic_order": "none"}, "notes_on_the_results": {"notes": ["Without the coupling, neither edge is a threefold level that lies clear of the other bands, so no split-off energy is given."]}, "run_times": {"this_property": ["r²SCAN+SOC single point with band energies (24 atoms, 3×3×3 k-mesh, with a search for the band edges over many further k-points): 22 min on 16 vCPUs (Intel Xeon)."]}}